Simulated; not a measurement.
{"formula": "Rh2ZnAl", "space_group": "P4/mmm", "property": "orbital make-up of the electronic states", "method": {"name": "r²SCAN, with Löwdin's projections of the states", "program": "our DFT code", "known_error": "In our tests on 61 crystals, our DFT code and VASP agreed within 0.05 eV on a centre and 1 point on a share nine times in ten, but another choice of orbitals often changes a share by 10 to 60% of itself, and typically moves a centre by 0.1 eV, or by 0.3 for an early metal's d and 0.7 for a metal's p."}, "notes": ["Our DFT code projects the states on free atoms' orbitals, made orthogonal by Löwdin's method, and our own script averages over energy, so counts and shares are approximate.", "A shell's centre is the mean energy of the middle 80% of its filled states, over all its element's atoms, and its marks are the means around their 10% and 90% points. Its count includes its share of the bonds, so a formally empty shell has one too.", "In our tests against measurement (in arXiv:1505.05245 and arXiv:2007.11150), r²SCAN put the d states of Zn and Cd 1.6 to 3.2 eV too high.", "Energies are from the Fermi level, and states are counted down to −12 eV, or −17 for Zn 3d and Al 3p. A shell may have gaps between its marks, so its centre is a mean and needn't be a level. Weight in a distant band can pull a mark far out, and the centre too.", "Densities of states are of both spins, and are converged to about 5%, except beside narrow peaks and in dips. Those at the Fermi level are averaged over about 0.1 eV, so beside a steep edge they take in its tail.", "The rest of the states lies in shells that aren't named, such as most elements' outer s, or in no orbital, as between the atoms. Most metals' empty p shells aren't projected on, so their neighbours' counts and shares take in part of that weight."], "values": {"filled_shells": {"Rh 4d": {"electrons_per_atom": 8.6, "centre_eV": -2.47, "lower_mark_eV": -5.1, "upper_mark_eV": -0.9}, "Zn 3d": {"electrons_per_atom": 10.0, "centre_eV": -6.94, "lower_mark_eV": -7.3, "upper_mark_eV": -5.9}, "Al 3p": {"electrons_per_atom": 2.1, "centre_eV": -4.04, "lower_mark_eV": -7.3, "upper_mark_eV": -1.1}}, "states_at_the_fermi_level_per_eV_per_atom": 0.26, "mean_states_per_eV_per_atom_in_ranges_from_the_fermi_level": {"−1.5 to 0 eV": 0.93, "−0.3 to 0 eV": 0.29, "0 to 0.3 eV": 0.25, "0 to 1.5 eV": 0.23}, "shares_at_the_fermi_level_percent": {"Rh 4d": 71, "Al 3p": 12, "Zn 3d": 1, "the rest": 16}, "states_at_the_fermi_level_per_eV_per_atom_of_its_element": {"Rh 4d": 0.37, "Zn 3d": 0.013, "Al 3p": 0.13}}, "structure": {"cell": {"a": 2.973, "c": 5.977}, "sites": [["Rh", "2g", 0, 0, 0.2553], ["Zn", "1c", 0.5, 0.5, 0], ["Al", "1d", 0.5, 0.5, 0.5]], "relaxed_in": "r²SCAN", "starting_structure": "a calculated one from the Open Quantum Materials Database"}, "ground_state": {"method": "r²SCAN", "program": "our DFT code", "energy_above_hull_meV_per_atom": 0, "magnetic_order": "none"}, "notes_on_the_results": {"notes": ["Within 1.5 eV of the Fermi level the density of states, per eV and atom and averaged over about 0.1 eV, is highest (1.54) at −1.10 eV. It stays above half of that from −2.83 to −0.68 eV, which reaches beyond those 1.5 eV. Within 1.5 eV of the Fermi level it is lowest (0.13) at +0.60 eV."]}, "run_times": {"this_property": ["Our DFT code, r²SCAN single point with density of states (4 atoms, 864 k-points, 5,324-point k-mesh for the density of states): 19 s on 4 vCPUs (AMD EPYC)."]}}